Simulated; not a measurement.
{"formula": "Sr2MgBiSb", "space_group": "Cmc2_1", "property": "Seebeck coefficient against doping and temperature", "of": {"carriers": "holes"}, "method": {"name": "Boltzmann equation at a constant relaxation time, on HSE06's bands with spin–orbit coupling, as our own script fitted them to its levels and r²SCAN's", "program": "The DFT code and BoltzTraP2 26.3.1", "known_error": "In our tests on 16 doped crystals with gaps under 1 eV in r²SCAN, it missed 66 measured coefficients by 20 μV/K in the median, and nine in ten by under 70. Our checks add no k-points between the lines that a note describes, so a value can occasionally be off by several times what they show, above all where many bands cross near an edge, as in a supercell."}, "notes": ["Each mass is that of one parabolic band with as many holes and the same conductivity or Seebeck coefficient. Those are of the holes alone, and count the undoped crystal's own among them.", "The values without an axis are for grains of all orientations side by side.", "While one sign of carrier conducts, the coefficient depends on how the relaxation time changes with energy, and not on its length. The second set of values has scattering in proportion to the density of states, which in doped crystals missed measurements by more, nearly always falling short, and sometimes had the wrong sign.", "The highest power factor is sought among the dopings of 10¹⁷ to 10²¹ per cm³ that give the coefficient the carriers' own sign, and leave the Fermi level within 0.5 eV of the gap.", "Doping only moves the Fermi level in the static crystal's bands, which is crude at 10²¹ per cm³. Phonon drag and polarons are left out, and whether the crystal can be so doped or so heated isn't calculated.", "The remaining notes are on the crystal's structure and ground state.", "Without spin–orbit coupling, the gap in r²SCAN+rVV10 of a compound of Pb, Bi or Po can be far wider than the real one, as it is in PbTe and Bi₂Te₃.", "With spin–orbit coupling a gap in r²SCAN+rVV10 is usually too narrow, so it needn't be nearer the real one than the gap without."], "caution": "Some of these results are doubtful; see the notes after them.", "values": {"net_doping_per_cm3": [1e+18, 1e+19, 1e+20, 1e+21], "seebeck_coefficient_microvolt_per_K": {"300 K": [453, 262, 110, 19], "600 K": [556, 360, 176, 40], "900 K": [508, 409, 219, 61]}, "seebeck_coefficient_with_scattering_by_density_of_states_microvolt_per_K": {"300 K": [389, 198, 64, 0], "600 K": [489, 294, 123, 5], "900 K": [321, 347, 165, 16]}, "seebeck_coefficient_by_axis_microvolt_per_K": {"a": {"300 K": [460, 267, 106, 20], "600 K": [554, 358, 172, 42], "900 K": [463, 406, 216, 65]}, "b": {"300 K": [444, 255, 119, 30], "600 K": [568, 372, 193, 56], "900 K": [554, 430, 241, 78]}, "c": {"300 K": [448, 258, 110, 9], "600 K": [553, 356, 172, 24], "900 K": [553, 403, 210, 40]}}, "conductivity_over_relaxation_time_1e18_per_ohm_m_s": {"300 K": [0.055, 0.55, 5.1, 32], "600 K": [0.05, 0.49, 4.7, 31], "900 K": [0.05, 0.44, 4.2, 29]}, "conductivity_over_relaxation_time_by_axis_1e18_per_ohm_m_s": {"a": {"300 K": [0.081, 0.81, 7.7, 45], "600 K": [0.074, 0.73, 6.9, 44], "900 K": [0.076, 0.65, 6.2, 41]}, "b": {"300 K": [0.027, 0.26, 2.4, 23], "600 K": [0.025, 0.24, 2.4, 22], "900 K": [0.026, 0.24, 2.3, 21]}, "c": {"300 K": [0.058, 0.57, 5.2, 29], "600 K": [0.051, 0.5, 4.7, 27], "900 K": [0.048, 0.44, 4.2, 25]}}, "undoped_seebeck_coefficient_microvolt_per_K": {"600 K": -231, "900 K": -171}, "undoped_seebeck_coefficient_with_scattering_by_density_of_states_microvolt_per_K": {"600 K": -556, "900 K": -394}, "undoped_seebeck_coefficient_by_axis_microvolt_per_K": {"a": {"600 K": -389, "900 K": -289}, "b": {"600 K": -122, "900 K": -43}, "c": {"600 K": 175, "900 K": 102}}, "undoped_conductivity_over_relaxation_time_1e18_per_ohm_m_s": {"600 K": 0.00084, "900 K": 0.026}, "undoped_conductivity_over_relaxation_time_by_axis_1e18_per_ohm_m_s": {"a": {"600 K": 0.0016, "900 K": 0.051}, "b": {"600 K": 0.00036, "900 K": 0.011}, "c": {"600 K": 0.00054, "900 K": 0.017}}, "undoped_carriers_of_each_sign_per_cm3": {"600 K": 6000000000000000.0, "900 K": 2.1e+17}, "fermi_level_below_the_valence_band_top_eV": {"300 K": [-0.07, -0.01, 0.09, 0.37], "600 K": [-0.2, -0.08, 0.06, 0.36], "900 K": [-0.36, -0.18, 0.02, 0.35]}, "conductivity_mass_in_electron_masses": {"300 K": [0.51, 0.52, 0.56, 0.88], "600 K": [0.57, 0.57, 0.6, 0.91], "900 K": [0.63, 0.64, 0.66, 0.97]}, "seebeck_mass_in_electron_masses": {"300 K": [0.73, 0.75, 0.87, 0.64], "600 K": [0.81, 0.82, 0.83, 0.67], "900 K": [0.81, 0.81, 0.81, 0.69]}, "highest_power_factor_over_relaxation_time_1e10_W_per_m_K2_s": {"300 K": 6.1, "600 K": 15, "900 K": 22}, "doping_at_that_power_factor_per_cm3": {"300 K": 9e+19, "600 K": 1e+20, "900 K": 2e+20}, "seebeck_coefficient_at_that_power_factor_microvolt_per_K": {"300 K": 118, "600 K": 154, "900 K": 165}, "gap_of_these_bands_eV": 0.88}, "structure": {"cell": {"a": 4.802, "b": 17.878, "c": 8.069}, "sites": [["Sr", "4a", 0, 0.0297, 0], ["Sr", "4a", 0, 0.2056, 0.3367], ["Mg", "4a", 0, 0.4046, 0.1571], ["Bi", "4a", 0, 0.4336, 0.7879], ["Sb", "4a", 0, 0.1708, 0.7431]], "relaxed_in": "r²SCAN+rVV10", "starting_structure": "a calculated one from the Open Quantum Materials Database"}, "ground_state": {"method": "r²SCAN+rVV10", "program": "dft", "energy_above_hull_meV_per_atom": 1, "magnetic_order": "none"}, "notes_on_the_results": {"notes": ["The bands are r²SCAN's, corrected by a fit to HSE06's own levels at 36 k-points. Near the edges the fit misses a point that is left out of it by about 4 meV, on average.", "The bands have a gap of 0.88 eV, against a gap of 0.77 eV in r²SCAN with spin–orbit coupling. HSE06 was made self-consistent on a thin k-mesh, which can widen a narrow gap by about 0.05 eV.", "Within 0.3 eV of their top, the valence bands have maxima at Γ (one valley) and at Γ (one valley, 0.07 eV lower).", "The sums count the calculated bands' states within 1.2 eV of the band edges, with BoltzTraP2's limit on the Fermi function's argument (fd._FD_XMAX) set to 60. For the second set, our script finds the mean squared velocity at each energy in bins of 0.005 meV, on up to eight randomly shifted k-meshes.", "BoltzTraP2 interpolated the bands from 494 k-points that symmetry leaves distinct, and misses further points near the edges by about 1 meV. The crystal's lattice planes lie up to 8.9 Å apart, so each k-point near a band edge was put on a line of 16 across the zone, at right angles to those planes. As a check, the sums were repeated with lines of half as many, and with a Fourier series that is smoother from one line to the next, each time with other random shifts. That changes the given tables of Seebeck coefficients and conductivities by 5% or less, with a coefficient's size taken as at least 86 μV/K and at most 500.", "The undoped crystal's own electrons and holes change the coefficient by 10 μV/K or more up to 10¹⁸ per cm³ at 900 K, and the second set's often at heavier doping and lower temperature too. Those values hang on the gap, and on giving electrons and holes the same relaxation time.", "The undoped values hang on the gap, and the coefficient above all on the assumption that electrons and holes have the same relaxation time. At 600 K they hold only for a perfect crystal, since a real one's defects can outnumber so few carriers. At 300 K so few carriers cross the gap that they aren't given."]}, "run_times": {"this_property": ["r²SCAN single point, 2 runs (10 atoms): 13 s (36 k-points) and 25 s (144 k-points) on 4 vCPUs (AMD EPYC).", "r²SCAN single point with band energies, 6 runs (10 atoms, 36 k-points): from 14 s (bands at 8 k-points) to 31 s (bands at 48 k-points) on 4 vCPUs (AMD EPYC), summing to 1.9 min.", "r²SCAN+SOC single point with band energies, 8 runs (10 atoms, 36 k-points): from 11 s (bands at 4 k-points) to 48 s (bands at 83 k-points) on 16 vCPUs, summing to 3.7 min.", "Gaussian-process model of a hybrid's correction to the bands, 3 runs: 1 to 2 s each on 4 vCPUs (AMD EPYC), summing to 4 s.", "HSE06+SOC single point with band energies, 2 runs (10 atoms, 12 k-points, light settings): 2.4 min (bands at 12 k-points) and 6.7 min (bands at 18 k-points) on 16 vCPUs.", "r²SCAN+SOC single point with band energies, 3 runs (10 atoms, 36 k-points): from 60 s (bands at 83 k-points) to 86 s (bands at 84 k-points) on 16 vCPUs (Intel Xeon), summing to 3.8 min.", "BoltzTraP2, band interpolation and Boltzmann transport, 3 runs (10 atoms, 16 bands): from 25 s to 51 s (both of those: 494 irreducible k-points) on 4 vCPUs (AMD EPYC), summing to 1.9 min.", "BoltzTraP2, band interpolation and search for valleys (10 atoms, 16 bands, 249 irreducible k-points): 15 s on 4 vCPUs (AMD EPYC).", "Together these used 4.7 vCPU-hours."]}}